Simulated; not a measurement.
{"formula": "NaZnHP2O7", "space_group": "P-1", "property": "Bader charges", "method": {"name": "r²SCAN, with Bader's analysis of the density", "program": "our DFT code", "known_error": "In our tests on over 100 crystals, our DFT code's and VASP's mean charges of an element differed by 0.01 e in the median, and by about 0.3 e at most, in perchlorates, where our DFT code's match a calculation with all the electrons."}, "notes": ["Sites are numbered by element in the order of the structure's list, and are given only where an element's atoms differ by 0.05 e or more.", "A Bader charge is not an oxidation state: in a salt it's usually smaller, and in an alloy it also counts how the atoms share the space.", "Our own script averages the atoms' charges, and gives any maximum of the density on a bond between two like atoms of a non-metal or metalloid to those atoms.", "The remaining notes are on the crystal's structure and ground state.", "The gap in r²SCAN is typically 20 to 30% too narrow, by our tests."], "values": {"mean_charges_e": {"Na": 0.91, "Zn": 1.47, "H": 0.66, "P": 3.88, "O": -1.54}, "charges_of_unlike_sites_e": {"O1": -1.55, "O2": -1.54, "O3": -1.62, "O4": -1.49, "O5": -1.53, "O6": -1.54, "O7": -1.54}, "mean_basin_volumes_Å3": {"Na": 8.9, "Zn": 8.9, "H": 1.1, "P": 2.8, "O": 14.9}}, "structure": {"cell": {"a": 6.483, "b": 6.523, "c": 6.687, "alpha": 66.48, "beta": 83.99, "gamma": 87.51}, "sites": [["Na", "2i", 0.159, 0.3118, 0.239], ["Zn", "2i", 0.3528, 0.7177, 0.3769], ["H", "2i", 0.2143, 0.5772, 0.7972], ["P", "2i", 0.1412, 0.2615, 0.7196], ["P", "2i", 0.3784, 0.8352, 0.8647], ["O", "2i", 0.0372, 0.7648, 0.3968], ["O", "2i", 0.0903, 0.3829, 0.8708], ["O", "2i", 0.2094, 0.0149, 0.8777], ["O", "2i", 0.2943, 0.7292, 0.7162], ["O", "2i", 0.3303, 0.3648, 0.554], ["O", "2i", 0.3823, 0.6626, 0.0948], ["O", "2i", 0.4207, 0.048, 0.2477]], "relaxed_in": "r²SCAN", "starting_structure": "a measured one from the Crystallography Open Database"}, "ground_state": {"method": "r²SCAN", "program": "our DFT code", "energy_above_hull_meV_per_atom": 0, "magnetic_order": "none"}, "run_times": {"this_property": ["Our DFT code, r²SCAN single point with Bader charges (24 atoms, 150 k-points): 19 s on 16 vCPUs (AMD EPYC)."]}}